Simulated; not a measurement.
{"formula": "PbS", "space_group": "Fm-3m", "property": "point defect", "of": {"defect": "Pb on S's site"}, "method": {"name": "HSE06 supercell at one k-point, with the atoms relaxed from where r²SCAN+rVV10 left them after a search in PBEsol, and corrected for its size, with r²SCAN+rVV10's changes of energy in a larger supercell of 128 atoms", "program": "VASP 6.6.1, with our DFT code for the band gap and the permittivities, our DFT code for the step to the valence-band top, and pydefect 0.10.1 for the correction", "known_error": "This sort of defect wasn't checked systematically, but donors' levels deeper than 0.1 eV were 0.3 eV from measured ones on average, and anion vacancies' 0.5 eV; those tests had no larger supercell and no relaxation in the hybrid. Any check of this hybrid's levels against measurement, here or in the notes, used r²SCAN's step from the supercell's highest filled level to the valence-band top. None was repeated with the hybrid's own step, which is used here. That step is calculated in our DFT code, and is taken to be the same in VASP."}, "notes": ["Charges from +4 to −2 were calculated, in a supercell of 54 atoms whose images lie 12.6 Å apart. There, at one mean-value k-point, away from Γ, VASP relaxed 23 defect structures with PBEsol, and then, with r²SCAN+rVV10, the best at each charge that the defect held. A relaxation stops, often at its first step in the second functional, once it is predicted to gain under 4 meV more in the first or 8 meV in the second, and that gain is counted. One that runs out of steps may have up to 50 meV left. The size correction (after Kumagai and Oba) uses a static permittivity of over 200.", "The remaining notes are on the crystal's structure and ground state.", "The ground state's two gaps alone don't show whether spin–orbit coupling has inverted the bands.", "Without spin–orbit coupling, the gap in r²SCAN+rVV10 of a compound of Pb, Bi or Po can be far wider than the real one, as it is in PbTe and Bi₂Te₃.", "With spin–orbit coupling a gap in r²SCAN+rVV10 is usually too narrow, unless the bands are inverted, so it needn't be nearer the real one than the gap without."], "caution": "Some of these results are doubtful; see the notes after them.", "values": {"host_band_gap_eV": 0.81, "stable_charges": null, "transition_levels": [{"charges": "+4/0", "above_valence_band_eV": 0.38, "below_conduction_band_eV": 0.42}, {"charges": "0/-1", "above_valence_band_eV": 0.46, "below_conduction_band_eV": 0.35}, {"charges": "-1/-2", "above_valence_band_eV": null, "below_conduction_band_eV": null}], "capture_of_a_carrier": {"charge_before": -1, "captures": "hole", "zero_phonon_line_eV": 0.46, "relaxation_energy_eV": 0.31, "mean_phonon_energy_meV": 17, "huang_rhys_factor": 18.2, "classical_barrier_to_nonradiative_capture_eV": 0.02, "emission_peak_if_radiative_eV": null, "emission_width_at_300_K_eV": null}}, "structure": {"cell": {"a": 5.941}, "sites": [["Pb", "4a", 0, 0, 0], ["S", "4b", 0.5, 0.5, 0.5]], "relaxed_in": "r²SCAN+rVV10", "starting_structure": "a measured one from the Crystallography Open Database"}, "ground_state": {"method": "r²SCAN+rVV10", "program": "our DFT code", "energy_above_hull_meV_per_atom": 0, "magnetic_order": "none"}, "notes_on_the_results": {"notes": ["VASP then relaxed the perfect cell and seven of the defect's structures in HSE06, on the same lattice but without dispersion forces. The perfect cell's atoms hardly moved. The valence-band top is the perfect cell's highest level, moved by HSE06's own step from its k-point to the true top, and the gap of 0.8 eV is HSE06's by our DFT code. These values leave out spin–orbit coupling, which narrows the ground state's gap by 0.48 eV. The step from the perfect cell's highest filled level to the valence-band top is 0.40 eV, by two HSE06 runs in our DFT code on r²SCAN+rVV10's structures: the perfect supercell at its one k-point, and the crystal's own cell on a k-mesh. Having only one k-point shifts that level, usually downwards through the exact exchange, and counting the step from it cancels that error.", "A carrier is widely spread in the hybrid. In so small a cell its exchange with itself and the size correction then make its level too deep, so that isn't settled.", "With r²SCAN+rVV10, VASP also relaxed the states that are stable or nearly so in a larger supercell, of 128 atoms whose images lie 16.8 Å apart, and corrected them likewise. That changed their energies by −0.07 eV at +4, +0.06 eV at +3, +0.32 eV at +2, +0.28 eV at +1, +0.14 eV at 0 and +0.02 eV at −1. HSE06 wasn't run in that cell, and its energies at those charges are given the same changes. A still larger cell might move a level by up to as much again, either way.", "As the Fermi level rises through the gap, the defect's charge seems to go from +4 to 0, then −1, then −2. (+4/0) lies 0.38 eV above the valence-band top and 0.42 eV below the conduction-band bottom. It takes more than one electron at once (negative U), and there the charge +3 lies 0.26 eV higher, +2 lies 0.10 eV higher and +1 lies 0.12 eV higher. (0/−1) lies 0.46 eV above the valence-band top and 0.35 eV below the conduction-band bottom. (−1/−2) isn't settled, and came out 0.62 eV above the valence-band top and 0.19 eV below the conduction-band bottom.", "Counting from the valence-band top, the study from r²SCAN+rVV10's energies, in the same gap, has (+4/0) at 0.32 eV; (0/−1) at 0.46 eV.", "At a charge of −2, it has 6 Pb at 2.99 Å, where S had 6 Pb at 2.97 Å. At a charge of −1, with one unpaired electron, it has 6 Pb at 3.02 to 3.06 Å, where S had 6 Pb at 2.97 Å. At a charge of 0, with two unpaired electrons and 35% of the atoms' spin on one Pb, it has 6 Pb at 3.06 to 3.13 Å, where S had 6 Pb at 2.97 Å. At a charge of +4, it has 3 S at 2.68 to 2.74 Å and 3 Pb at 3.04 to 3.12 Å, where S had 6 Pb at 2.97 Å, and lies 1.9 Å off the site.", "At a charge of +2 it can rearrange, but the best such structure that was found misses being stable by 0.10 eV where it comes nearest: it has 2 S at 2.70 Å and 3 Pb at 2.91 to 3.26 Å, where S had 6 Pb at 2.97 Å, and lies 1.7 Å off the site, and one Pb atom has moved 1.5 Å away from the defect's site.", "The defect's own relaxation in HSE06 gained 0.03 eV at +4, 0.06 eV at +3, 0.03 eV at +2, 0.01 eV at +1, 0.02 eV at 0, 0.02 eV at −1 and 0.01 eV at −2. At a charge of −2 a carrier has a wide orbital, which in so small a cell gains up to 0.09 eV too much by exchange with itself, so it may be bound that much less.", "At a charge of −1 the defect can capture a hole from the valence-band top, which frees 0.46 eV. The atoms then move, and give 0.31 eV to phonons, so the emission peaks at 0.15 eV. Of that relaxation, 0.12 eV is the correction for the cell's size, mostly for the ions' polarisation beyond it. The motion and its forces are only those within the cell. By the forces that set off that motion, the phonons' mean energy is 17 meV, and so the Huang–Rhys factor is 18. That makes the band 0.17 eV wide at half its height in the cold, and 0.30 eV at 300 K. The two states' parabolas cross 0.02 eV up, which is the classical barrier to capture without light. Any error in HSE06's gap passes into these energies. Stiff modes rule the phonons' mean energy, so the Huang–Rhys factor is a lower bound. By these energies so much of what the capture frees goes to phonons that it would hardly give light, so its peak and width are only for information. In our one test, HSE06 put the emission of C in GaN 0.6 eV too low.", "That near the conduction-band bottom, and at so high a charge, (−1/−2) may not lie in the gap at all, given the error of the correction for the cell's size.", "No charge more positive than +4 was calculated, though it may reach one, so a level may be missing. Each charge's spin was chosen in PBEsol, at a k-point that splits degenerate levels, so a higher one may be the true one. Only the nearest neighbours are listed, so longer bonds may be left out."]}, "run_times": {"this_property": ["Our DFT code, r²SCAN single point, 2 runs (2 atoms): 3 s (6×6×6 k-mesh) and 3 s (9×9×9 k-mesh) on 4 vCPUs.", "Our DFT code, r²SCAN single point with band energies, 3 runs (2 atoms): from 2 s (432 k-points, bands at 12 k-points) to 4 s (7×7×7 k-mesh, bands at 4 k-points) on 4 vCPUs (AMD EPYC), summing to 10 s.", "Our DFT code, HSE06 single point with band energies (2 atoms, 7×7×7 k-mesh, bands at 1 k-point): 10 s on 16 vCPUs (AMD EPYC).", "Our DFT code, r²SCAN DFPT Γ-point phonons, permittivity and Born charges with their ground state (2 atoms, 9×9×9 k-mesh, 9×9×9 k-mesh for the density and further k-points of its own for the field's response): 24 s on 4 vCPUs (AMD EPYC).", "Our DFT code, r²SCAN DFPT Γ-point phonons with their ground state (2 atoms, 14×14×14 k-mesh): 8 s on 16 vCPUs (AMD EPYC).", "pydefect, finite-size charge corrections, 36 runs: 2 to 4 s each on 4 vCPUs, summing to 84 s.", "Our DFT code, HSE06 single point of the perfect supercell for the step to the valence-band top (54 atoms, 1 k-point): 13 s on 16 vCPUs (Intel Xeon).", "Our DFT code, HSE06 single point with band edges for the step to the valence-band top (2 atoms, 441 k-points): 5 s on 16 vCPUs (Intel Xeon).", "Its runs, timed or not, include those on the perfect crystal, and the semilocal search for the defect's structures."]}}